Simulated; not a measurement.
{"step": "Pt(cod)* → Pt(cyclo[CH2CH2CHCHCH2CHCHCH])* + H*", "abbreviations": {"cod": "1,5-cyclooctadiene, C8H12"}, "face": "PtSi(011)", "about": "Part of a network of reactions for the thermal atomic layer deposition of PtSi on itself. The slab was cut from the crystal at rev-vdW-DF2's lattice (a = 5.657, b = 3.626, c = 5.967 Å), and is 8.2 Å thick, with its lowest 50% of atoms held and Si outermost. In rev-vdW-DF2 it had the lowest surface energy of 37 endings of 9 low-index faces that aren't polar, each in its smallest cell, at chemical potentials midway between those of the film's equilibria with its two neighbouring solids. In rev-vdW-DF2's tests of this slab with Cl, CO and an adatom, a finer k-mesh than the energies' moved an energy of adsorption by up to 0.02 eV (1.4%), and more held layers by 0.11 eV (9.7%), where the percentages are of those energies' mean size.", "method": "Plane-wave PAW DFT in our DFT code. rev-vdW-DF2 made the structures and vibrations, from starts that learned potentials proposed, and r²SCAN+rVV10, optB88-vdW and RPBE are single points on those structures. optB88-vdW is close kin to rev-vdW-DF2, so their agreement shows little, and RPBE has no dispersion, so it binds large fragments too weakly. A star marks what is adsorbed. Each fragment is alone in its cell on a clean face, where a film that grows is crowded and rough. Energies are electronic, with no zero-point energy unless they say so. The slab is Pt48Si48, with its lowest 48 atoms held, in a cell of 1.58 nm² by 27.5 Å, with a dipole correction. Its k-mesh is 2×2 shifted for structures and 2×2 shifted for energies, which are extrapolated from a Gaussian smearing of 0.2 eV. Each energy had a search for lower electronic states. rev-vdW-DF2's also tested for a magnet, and the other methods have spin only where it found one. Wavenumbers are with the slab held still, so by the reduced mass the stretch of a bond to one of its atoms is too low, by up to about half where that atom is much the lighter. Reactants and products are each at their lowest found, and apart, from runs that aren't among those timed here. Atoms count as bonded within 1.22 times the sum of their covalent radii plus 0.1 Å, and hollows of different stacking aren't told apart.", "search": "The learned potential PET-MAD began 18 scans and 40 guesses with the bonds half made, and refined the lowest, which it also tried at 24 other places. Another learned potential climbed from 32 copies of the lowest tops. DFT tried 2 of the lowest paths, and a lower one may exist. Moves between sites and conformers are taken to be faster than the step. One calculator jumped between all these structures, which is the likely cause of any warning on its trajectory's energy.", "known_errors": ["Against 15 barriers of small molecules on Ru, Rh, Ir and NiAl, derived from measurements (three are those of functionals that match molecular beams, one of them RPBE), the mean absolute error was 0.41 eV (46% of the mean size) in rev-vdW-DF2, 0.50 (55%) in r²SCAN+rVV10, 0.35 (39%) in optB88-vdW and 0.16 (18%) in RPBE. On average rev-vdW-DF2 put the 7 from the gas 0.56 eV (77%) too low, the 5 splittings on the surface 0.29 eV (31%) too low and the 3 recombinations 0.28 eV (22%) too high. In rev-vdW-DF2, 29 differences between them of over 0.2 eV (0.87 on average) were 58% off, and 86% had the right sign. So rev-vdW-DF2 missed our pass mark (0.2 eV and 25%, with differences under 50% off and 85% right in sign). RPBE met it. Trends between faces are barely tested. No measured case had a halogen, a precursor or a large ligand, or was on Mo or a silicide.", "In all 26 whole reactions that were checked against tabulated enthalpies (of metal halides, carbonyls and RuO₄), all four methods put the way from the gaseous precursor to the film too far uphill, by a mean 1.6 to 1.9 eV a molecule (47% to 57% of the mean size). Their spread doesn't show this error, and how it's shared among the steps is unknown.", "A random 162 steps were searched again on PET-MAD alone, about three times as hard and from another seed. In rev-vdW-DF2 its top was over 0.1 eV lower (about 14% of a typical barrier) in 24, and that much higher in 11. Only 10 of the lower ones were converged saddles that lead to the products, and those were at most 0.5 eV lower.", "As a test of the program alone, VASP made r²SCAN+rVV10 single points on the same structures for 1099 steps of smaller fragments without spin. Its barriers differed from our DFT code's by a mean 0.004 eV (0.6% of their mean size), and by at most 0.03."], "outcome": "The top is a saddle that was converged on DFT's forces, with a negative curvature along its mode. DFT relaxations from its two sides gave the structures before and after it. Those could stop at 0.05 eV/Å, so either may be a shelf and no true minimum.", "top_above_the_reactants_eV": {"rev-vdW-DF2": 1.13, "r²SCAN+rVV10": 1.22, "optB88-vdW": 1.12, "RPBE": 1.61, "range": "0.49 eV, 39% of their mean size (0.10 eV without RPBE)"}, "reaction_energy_eV": {"rev-vdW-DF2": -0.63, "r²SCAN+rVV10": -0.8, "optB88-vdW": -0.61, "RPBE": -0.06, "range": "0.74 eV, 141% of their mean size (0.19 eV without RPBE)", "signs": "agree"}, "rates": {"about": "By transition-state theory, at kT/h over the highest in free energy of the top and the two sides, with no tunnelling, diffusion or count of equivalent paths. Where two fragments meet, a constant is per site, and is to be multiplied by both coverages. The adsorbate's atoms vibrate harmonically on a rigid slab, with imaginary modes and those under 50 cm⁻¹ raised to that, which understates the entropy of what is loosely bound.", "°C": [200, 300, 400], "forward": {"rev-vdW-DF2_zero_point_change_to_the_top_eV": -0.19, "rev-vdW-DF2_prefactor_over_the_top_at_300_°C_per_s": "1.2e+12", "log10_rate_constant_per_s": {"rev-vdW-DF2": [2.1, 3.9, 5.1], "r²SCAN+rVV10": [1.1, 3.0, 4.4], "optB88-vdW": [2.2, 3.9, 5.2], "RPBE": [-3.0, -0.3, 1.6], "range": [5.2, 4.2, 3.6], "range_without_RPBE": [1.1, 0.9, 0.8]}}, "backward": {"rev-vdW-DF2_zero_point_change_to_the_top_eV": -0.07, "rev-vdW-DF2_prefactor_over_the_top_at_300_°C_per_s": "3.3e+13", "log10_rate_constant_per_s": {"rev-vdW-DF2": [-4.5, -1.3, 0.9], "r²SCAN+rVV10": [-7.4, -3.7, -1.1], "optB88-vdW": [-4.2, -1.1, 1.1], "RPBE": [-3.5, -0.5, 1.7], "range": [3.9, 3.2, 2.8], "range_without_RPBE": [3.2, 2.6, 2.2]}}}, "in_rev-vdW-DF2": {"apart": {"Pt(cod)*": "Pt to 2 Pt and 2 Si", "Pt(cyclo[CH2CH2CHCHCH2CHCHCH])*": "Pt to 2 Pt and 2 Si; C to 1 Si (×2)", "H*": "H to 1 Si"}, "along_the_path": {"before": {"eV_against_the_top_on_the_structures_mesh": -0.65, "parting_C16–H18_Å": 1.11, "bonded": "Pt to 1 Pt and 1 Si; C to 1 Si"}, "top": {"eV_against_the_top_on_the_structures_mesh": 0.0, "parting_C16–H18_Å": 1.59, "bonded": "Pt to 2 Pt and 2 Si; C to 1 Si; H to 1 Si"}, "after": {"eV_against_the_top_on_the_structures_mesh": -0.33, "parting_C16–H18_Å": 2.56, "bonded": "Pt to 2 Pt and 1 Si; C to 1 Si; H to 1 Si"}}, "at_the_top": {"bonds_to_the_slab_Å": {"Pt1–Si(s)": [2.44, 2.92], "Pt1–Pt(s)": [2.79, 2.81], "C2–Si(s)": [1.97], "H18–Si(s)": [1.58]}, "own_bonds_Å": {"Pt1–C4": 2.15, "C2–C4": 1.53, "C4–C6": 1.52, "C6–C9": 1.53, "Pt1–C12": 2.13, "C9–C12": 1.53, "Pt1–C14": 2.42, "C12–C14": 1.44, "C14–C16": 1.42, "C2–C19": 1.56, "C16–C19": 1.51}, "bader_charge_e": -1.01, "bader_charges_e": {"Pt1": -0.13, "C2": -0.57, "C4": -0.06, "C6": 0.05, "C9": 0.06, "C12": -0.04, "C14": -0.06, "C16": -0.04, "C19": 0.04}, "work_function_eV": {"clean": 5.07, "with_it": 4.18}, "d_band_centre_of_the_bonded_atoms_when_clean_eV": -3.4, "largest_move_of_a_slab_atom_Å": 0.18, "wavenumbers_cm-1": "747i 47 82 92 101 124 134 188 213 234 271 294 352 392 442 510 543 620 661 682 727 792 797 815 827 854 886 903 953 970 994 1010 1040 1067 1097 1116 1163 1178 1201 1224 1224 1280 1308 1315 1333 1352 1385 1401 1419 1426 1447 1600 2843 2889 2891 2931 2940 2944 2960 2984 3011 3026 3041", "structure_Å": "Pt1 0.00 0.00 0.90; C2 0.25 -2.95 1.83; H3 -0.30 -3.80 2.28; C4 -0.80 -1.83 1.71; H5 -1.56 -2.18 1.00; C6 -1.51 -1.42 3.00; H7 -2.45 -0.93 2.70; H8 -1.79 -2.32 3.58; C9 -0.69 -0.44 3.84; H10 -0.09 -0.97 4.60; H11 -1.36 0.24 4.39; C12 0.26 0.39 2.97; H13 0.20 1.47 3.14; C14 1.61 -0.05 2.71; H15 2.34 0.75 2.59; C16 2.17 -1.35 2.75; H17 3.18 -1.39 3.17; H18 3.04 -1.46 1.42; C19 1.44 -2.67 2.80; H20 2.19 -3.47 2.68; H21 1.05 -2.80 3.82; Si(s) 0.09 0.63 -1.95; Pt(s) 0.96 -1.53 -1.23; Pt(s) -1.92 -0.60 -1.06; Si(s) -1.60 1.64 0.06; Si(s) 0.70 -3.66 0.04; Si(s) 3.20 -1.30 -0.14"}}, "run_times": ["a search for a fragment's poses with the learned potential PET-MAD (117 atoms): 793 s on 16 vCPUs (Intel Xeon).", "a search for a step's saddles with the learned potential PET-MAD (117 atoms): 1,816 s on 16 vCPUs (Intel Xeon).", "rev-vdW-DF2 search for a saddle and its ends in our DFT code, with the learned potential PET-MAD choosing the steps, 2 runs (117 atoms): 616 to 834 s each on 16 vCPUs (AMD EPYC).", "rev-vdW-DF2 relaxation of a slab in our DFT code (96 atoms): 43 s on 16 vCPUs (AMD EPYC).", "rev-vdW-DF2 single point on a slab in our DFT code, with a search for lower electronic states, 3 runs (96 to 117 atoms): 36 to 480 s each on 16 vCPUs (AMD EPYC, Intel Xeon).", "r²SCAN+rVV10 single point on a slab in our DFT code, with a search for lower electronic states, 2 runs (96 to 117 atoms): 139 to 693 s each on 16 vCPUs (AMD EPYC, Intel Xeon).", "optB88-vdW single point on a slab in our DFT code, with a search for lower electronic states, 2 runs (96 to 117 atoms): 39 to 56 s each on 16 vCPUs (AMD EPYC, Intel Xeon).", "RPBE single point on a slab in our DFT code, with a search for lower electronic states, 2 runs (96 to 117 atoms): 25 to 47 s each on 16 vCPUs (AMD EPYC).", "searches for saddles and their ends with a learned potential, and not DFT (117 atoms): 9 s on one shared H100.", "rev-vdW-DF2 force constants of an adsorbate by finite differences in our DFT code, 4 runs (117 atoms): 1,286 to 2,116 s each on 16 vCPUs (Intel Xeon)."]}